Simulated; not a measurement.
{"material": "amorphous Al₈₆Hf₁₄ oxide", "nominal_atomic_percent": {"Al": 33.46, "Hf": 5.45, "O": 61.09}, "how_its_cells_were_made": "The learned potential PET-MAD-S 1.6 cooled 6 melts of about 102 atoms (starting temperature 3000 to 3700 K) at 67 to 81 K/ps, with its pressure corrected to DFT's, to 45% of their starting temperature, and then to 300 K in a few ps. VASP, in r²SCAN+rVV10 without spin, then relaxed each glass's atoms and volume at 0 K. Springs kept the hot anions from pairing. So fast a quench leaves more disorder than a real glass has, and the composition may really crystallise or unmix.", "cell": "Number 4 of 6. One cell's values scatter about the glass's.", "atoms_in_the_cell": {"Al": 34, "Hf": 5, "O": 61}, "structure": {"method": "A learned potential's quench, last relaxed in r²SCAN+rVV10 by our DFT code.", "cubic_cell_side_angstrom": 10.33, "positions_angstrom": {"Al": [[1.3, 1.51, 6.47], [2.52, 6.6, 5.66], [2.04, 8.85, 3.41], [4.42, 8.3, 7.6], [7.83, 2.06, 9.62], [9.67, 0.83, 1.65], [9.36, 8.58, 6.1], [3.52, 9.74, 5.22], [9.37, 2.41, 4.27], [4.05, 1.54, 3.86], [6.59, 6.41, 2.18], [0.4, 5.34, 3.35], [5.1, 5.01, 4.37], [3.66, 6.29, 1.99], [4.25, 4.97, 7.6], [6.57, 3.31, 6.38], [2.05, 4.05, 5.13], [1.19, 4.37, 8.0], [0.72, 6.27, 0.63], [8.37, 3.93, 1.36], [1.61, 2.61, 2.69], [6.71, 2.55, 3.48], [7.01, 6.56, 7.7], [4.51, 8.78, 1.63], [5.29, 1.67, 8.19], [0.34, 1.61, 9.29], [9.15, 5.09, 9.25], [7.19, 9.93, 3.0], [6.06, 4.61, 9.99], [8.63, 1.33, 6.75], [3.02, 0.31, 8.07], [1.6, 9.49, 0.65], [9.6, 8.28, 2.57], [7.91, 7.22, 4.31]], "Hf": [[2.68, 3.87, 0.2], [9.1, 5.01, 6.02], [6.29, 9.79, 6.13], [1.48, 7.45, 8.27], [4.58, 1.34, 0.75]], "O": [[5.55, 5.68, 8.66], [2.25, 8.29, 5.04], [5.02, 0.63, 4.99], [6.38, 6.17, 3.97], [9.52, 5.05, 0.67], [2.96, 8.93, 8.5], [4.6, 8.55, 5.83], [3.7, 1.55, 9.17], [0.82, 9.32, 2.27], [2.76, 2.14, 1.42], [3.86, 5.09, 5.72], [1.15, 5.84, 6.7], [5.23, 2.08, 2.6], [6.22, 1.4, 9.75], [3.23, 7.9, 2.54], [6.81, 1.58, 7.04], [8.66, 9.79, 2.0], [9.06, 1.54, 8.5], [7.65, 1.12, 3.87], [0.5, 0.53, 0.33], [5.12, 3.32, 7.47], [1.92, 5.65, 4.26], [3.38, 9.85, 0.74], [6.9, 8.84, 4.38], [8.3, 9.91, 6.54], [2.9, 4.55, 8.61], [1.07, 7.99, 10.25], [0.13, 1.7, 2.96], [8.31, 3.01, 5.73], [8.23, 6.46, 8.88], [4.27, 5.0, 2.88], [5.19, 7.15, 1.34], [2.71, 2.69, 4.12], [3.37, 6.83, 7.35], [2.72, 0.54, 6.26], [6.84, 4.94, 1.25], [0.23, 3.83, 4.59], [0.35, 6.82, 2.28], [5.74, 9.97, 1.89], [7.62, 3.81, 9.52], [4.71, 3.57, 0.19], [10.1, 1.33, 5.68], [1.75, 3.21, 6.66], [1.18, 4.18, 2.1], [8.7, 2.13, 0.83], [8.29, 7.09, 6.19], [9.17, 5.81, 4.17], [2.55, 5.84, 0.72], [0.63, 5.79, 9.21], [9.52, 8.42, 4.35], [8.21, 3.43, 3.04], [5.83, 3.43, 4.74], [9.72, 4.21, 7.77], [6.18, 8.12, 7.62], [7.98, 7.42, 2.44], [1.29, 0.84, 8.11], [7.1, 5.01, 6.64], [0.32, 8.5, 7.22], [4.85, 10.33, 7.65], [1.02, 3.18, 9.54], [3.04, 0.02, 3.59]]}}, "density": {"method": "The volume that VASP's r²SCAN+rVV10 gave after the learned potential's quench.", "known_error": "It was 4% from the measured density (root mean square) in 45 oxide glasses and dense films.", "g_per_cm3": 4.2}, "thermal_conductivity": {"method": "Calculated by the harmonic theory of Allen and Feldman, in r²SCAN+rVV10 without spin, by our plane-wave PAW DFT code. That relaxed the cell's atoms again at its volume, to 0.003 eV/Å, and found its force constants by perturbation theory, at 500 eV and Γ. They were interpolated to 4×4×4 wavevectors, with the long-ranged forces of the Born charges. A mode's diffusivity sums its couplings to the others by the heat flux, and we gave that sum's delta function a Gaussian's standard deviation of 1.5 meV, which is four spacings of the lower half of the modes. The modes have Bose–Einstein statistics, and the structure is frozen at every temperature. Anharmonicity, the long free paths of sound waves, any electrons' heat and a film's interfaces are left out.", "known_error": "It usually reads low, and it failed its check on films. For about 55 bulk oxide glasses at room temperature, it gave a median 0.8 of the measured value, and 0.65 to 1.1 for eight in ten. About a quarter of those were measured as diffusivities, which we multiplied by our own heat capacities. For 19 oxide and nitride films the median was 0.8 too, but that range was 0.5 to 1.6, and it predicted the changes between one laboratory's films no better than assuming none. In–Zn and In–Ga–Zn oxides read 0.45 to 0.75, and no oxide of Hf or Zr could be checked. Other temperatures are nearly unchecked, and the cold values can be much lower still, as Si₃N₄'s was at 100 K.", "at_300_k_w_per_m_k": 1.18, "along_x_y_and_z_at_300_k_w_per_m_k": [1.29, 1.16, 1.08], "by_temperature_w_per_m_k": {"100 K": 0.423, "150 K": 0.686, "200 K": 0.897, "250 K": 1.06, "300 K": 1.18, "400 K": 1.33, "500 K": 1.42, "600 K": 1.47}}, "dielectric_response": {"method": "Perturbation theory in r²SCAN+rVV10 by our DFT code, on a shifted 2×2×2 mesh, with the ions' part from the harmonic modes at Γ. One soft mode can dominate that part in a cell.", "known_error": "These weren't themselves checked against measurements. In 356 oxide cells both constants were a median 2% above those of a method in VASP, whose static constant erred by about 25% against measured oxides. That one was 1.6 to 1.8 times too high for five of nine films with much La or Zr, and only 0.4 to 0.6 of the four highest measured constants, those of Nb₂O₅, SrTa₂O₆, LaLuO₃ and a bismuth borate.", "electronic_dielectric_constant": 3.02, "static_dielectric_constant": 9.82, "mean_born_charges_e": {"Al": 2.8, "Hf": 4.46, "O": -1.93}}, "run_times": ["r²SCAN+rVV10 relaxation, perturbation theory with a field and Allen–Feldman sums in our DFT code (100 atoms): 391 s on 16 vCPUs (AMD EPYC)."]}